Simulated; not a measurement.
{"formula": "Sr2GeSe2S2", "space_group": "Ama2", "property": "effective masses", "method": {"name": "r²SCAN+rVV10 without spin–orbit coupling or phonons, as the bare bands' conductivity masses, averaged over each edge's carriers at 300 K", "program": "The DFT code and BoltzTraP2 26.3.1", "known_error": "In our tests against HSE06 with spin–orbit coupling, r²SCAN's mean masses were 8% off for the electrons of 12 semiconductors and 13% off for the holes of nine, which were mostly too light."}, "notes": ["A carrier's mass is the harmonic mean over directions.", "The distance to the next band is the least at one k-point, among the states within 0.1 eV of the edge.", "Coordinates of k are in the reciprocal axes of the conventional cell.", "The remaining notes are on the crystal's structure and ground state.", "The gap in r²SCAN+rVV10 is typically 20 to 30% too narrow, by our tests."], "structure": {"cell": {"a": 10.034, "b": 10.278, "c": 7.245}, "sites": [["Sr", "4a", 0, 0, 0], ["Sr", "4b", 0.25, 0.1815, 0.4553], ["Ge", "4b", 0.25, 0.2818, 0.9604], ["Se", "8c", 0.0583, 0.2917, 0.1479], ["S", "4b", 0.25, 0.0867, 0.8275], ["S", "4b", 0.25, 0.4295, 0.7341]], "relaxed_in": "r²SCAN+rVV10", "starting_structure": "a calculated one, made by putting other elements into a structure from the Materials Project or the Crystallography Open Database and relaxing it with the learned potential PET-OMat"}, "values": {"electron_mass_mₑ": 0.56, "electron_masses_by_direction_mₑ": {"along a": 0.48, "along c": 0.51, "along b": 0.74}, "electron_density_of_states_mass_mₑ": 0.54, "effective_density_of_conduction_states_at_300_K_per_cm3": 1e+19, "conduction_bottom_at": "zone-boundary point k = (0, 1, 0)", "distance_to_the_next_conduction_band_eV": 0.61, "hole_mass_mₑ": 1.6, "hole_masses_by_direction_mₑ": {"along a": 0.96, "along c": 1.4, "along b": 6.6}, "hole_density_of_states_mass_mₑ": 3.2, "effective_density_of_valence_states_at_300_K_per_cm3": 1.5e+20, "valence_top_at": "Γ", "distance_to_the_next_valence_band_eV": 0.0}, "ground_state": {"method": "r²SCAN+rVV10", "program": "dft", "energy_above_hull_meV_per_atom": 0, "magnetic_order": "none"}, "notes_on_the_results": {"notes": ["The valence band comes within 0.02 eV of its top at the zone-boundary point k = (0, 1, 0) too."]}, "run_times": {"this_property": ["r²SCAN+rVV10 single point with band energies, 6 runs (14 atoms, 32 k-points): from 18 s (bands at 32 k-points) to 44 s (bands at 320 k-points) on 16 vCPUs (AMD EPYC), summing to 3.2 min.", "BoltzTraP2, band interpolation and Boltzmann transport (14 atoms, 6 bands, 513 irreducible k-points): 14 s on 4 vCPUs (AMD EPYC).", "Together these used 52 vCPU-minutes."]}}